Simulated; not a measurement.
{"formula": "Li3AlAs2", "space_group": "Ibam", "property": "elastic stiffness", "method": {"name": "r²SCAN, from the stresses under strains of about 1% with the atoms relaxed, at 0 K", "program": "dft", "known_error": "In our tests of r²SCAN on semiconductors and insulators without moments, the bulk modulus was typically 6% from the measured one (167 crystals), and the shear modulus 4%, mostly too high (57)."}, "notes": ["The constants are the independent ones, in Voigt's notation, with x along a and y in the plane of a and b.", "The first three moduli are a polycrystal's, as Hill's means of Reuss's and Voigt's bounds, and they give the sound speeds and the Debye temperature. The hydrostatic bulk modulus is a single crystal's, in the limit of zero pressure. The minimum conductivity is Cahill's estimate of what vibrations alone would carry in the same solid fully disordered, at high temperature, and isn't the crystal's.", "An elastically stable crystal can still have unstable vibrations.", "The remaining notes are on the crystal's structure and ground state.", "The gap in r²SCAN is typically 20 to 30% too narrow, by our tests."], "caution": "Some of these results are doubtful; see the notes after them.", "structure": {"cell": {"a": 5.624, "b": 12.885, "c": 5.904}, "sites": [["Li", "4a", 0, 0, 0.25], ["Li", "8j", 0.2454, 0.1813, 0], ["Al", "4b", 0.5, 0, 0.25], ["As", "8j", 0.2326, 0.3831, 0]], "relaxed_in": "r²SCAN", "starting_structure": "a calculated one, made by putting other elements into a structure from the Materials Project or the Crystallography Open Database and relaxing it with the learned potential PET-OMat"}, "values": {"bulk_modulus_GPa": 35.8, "shear_modulus_GPa": 18.3, "young_modulus_GPa": 47.0, "poisson_ratio": 0.28, "elastically_stable": true, "elastic_constants_GPa": {"C11": 54.4, "C12": 17.2, "C13": 30.7, "C22": 83.4, "C23": 15.8, "C33": 58.5, "C44": 6.0, "C55": 35.2, "C66": 25.1}, "density_g_per_cm3": 3.07, "hydrostatic_bulk_modulus_GPa": 35.7, "bulk_modulus_bounds_GPa": [35.7, 36.0], "shear_modulus_bounds_GPa": [14.6, 22.1], "universal_anisotropy_index": 2.6, "bulk_over_shear_modulus": 1.95, "young_moduli_along_x_y_z_GPa": [37.3, 77.1, 40.7], "linear_compressibilities_along_x_y_z_per_TPa": [10.5, 8.04, 9.39], "longitudinal_sound_speed_km_per_s": 4.43, "transverse_sound_speed_km_per_s": 2.44, "mean_sound_speed_km_per_s": 2.72, "debye_temperature_K": 310, "minimum_lattice_thermal_conductivity_W_per_m_K": 0.76}, "measured": ["Measured on Li3AlAs2 (orthorhombic CaF2 superstructure, Ibca): density 2.99 g/cm³ (pycnometry).", "Measured on Li3AlAs2 (orthorhombic, Ibca): density 3.048 g/cm³ (calculated from lattice parameters, X-ray)."], "ground_state": {"method": "r²SCAN", "program": "dft", "energy_above_hull_meV_per_atom": 0, "magnetic_order": "none"}, "notes_on_the_results": {"notes": ["The crystal is so anisotropic that its polycrystal's shear modulus, and what follows from that, is only a rough guide."]}, "run_times": {"this_property": ["r²SCAN relaxation in a fixed cell for the elastic constants, 6 runs (12 atoms, 75 k-points): from 6 s to 30 s (both of those: 5 steps) on 16 vCPUs (Intel Xeon), summing to 85 s.", "r²SCAN relaxation in a fixed cell for the elastic constants (12 atoms, 75 k-points, 4 steps): 17 s on 4 vCPUs (Intel Xeon).", "Together these used 24 vCPU-minutes."]}}